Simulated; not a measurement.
{"formula": "Rb2KAs2Cl9", "space_group": "P321", "property": "effective masses", "method": {"name": "r²SCAN+rVV10 without spin–orbit coupling or phonons, as the bare bands' conductivity masses, averaged over each edge's carriers at 300 K", "program": "The DFT code and BoltzTraP2 26.3.1", "known_error": "In our tests against HSE06 with spin–orbit coupling, r²SCAN's mean masses were 8% off for the electrons of 12 semiconductors and 13% off for the holes of nine, which were mostly too light."}, "notes": ["A carrier's mass is the harmonic mean over directions.", "The distance to the next band is the least at one k-point, among the states within 0.1 eV of the edge.", "The remaining notes are on the crystal's structure and ground state.", "The gap of a halide in r²SCAN+rVV10 is typically 25 to 35% too narrow, by our tests."], "values": {"electron_mass_mₑ": 0.55, "electron_masses_by_direction_mₑ": {"in the ab plane": 0.56, "along c": 0.52}, "electron_density_of_states_mass_mₑ": 1.6, "effective_density_of_conduction_states_at_300_K_per_cm3": 5.1e+19, "conduction_bottom_at": "Γ", "distance_to_the_next_conduction_band_eV": 0.19, "hole_mass_mₑ": 1.1, "hole_masses_by_direction_mₑ": {"in the ab plane": 2.3, "along c": 0.54}, "hole_density_of_states_mass_mₑ": 1.7, "effective_density_of_valence_states_at_300_K_per_cm3": 5.3e+19, "valence_top_at": "Γ", "distance_to_the_next_valence_band_eV": 1.27}, "structure": {"cell": {"a": 7.115, "c": 8.755}, "sites": [["Rb", "2d", "1/3", "2/3", 0.323], ["K", "1a", 0, 0, 0], ["As", "2d", "1/3", "2/3", 0.8094], ["Cl", "3e", 0.4675, 0, 0], ["Cl", "6g", 0.1619, 0.8147, 0.6657]], "relaxed_in": "r²SCAN+rVV10", "starting_structure": "a calculated one, made by putting other elements into a structure from the Materials Project or the Crystallography Open Database and relaxing it with the learned potential PET-OMat"}, "ground_state": {"method": "r²SCAN+rVV10", "program": "dft", "energy_above_hull_meV_per_atom": 1, "magnetic_order": "none"}, "run_times": {"this_property": ["r²SCAN+rVV10 single point with band energies, 6 runs (14 atoms, 36 k-points): from 8 s (bands at 24 k-points) to 36 s (bands at 320 k-points) on 16 vCPUs (AMD EPYC), summing to 2.3 min.", "BoltzTraP2, band interpolation and Boltzmann transport (14 atoms, 4 bands, 415 irreducible k-points): 9 s on 4 vCPUs (AMD EPYC).", "Together these used 38 vCPU-minutes."]}}